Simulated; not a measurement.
{"formula": "ScMnGa2", "space_group": "Cmcm", "property": "electric field gradients and quadrupole couplings", "method": {"name": "r²SCAN", "program": "dft", "known_error": "In our tests on 74 crystals, none a known magnet or with a U, 83 quadrupole couplings lay typically 10% from the measured ones, but small ones can be far off, and in four salts with nearly degenerate d orbitals Fe's Mössbauer splittings were mostly 1.6 to 3 times too large."}, "notes": ["The gradients are for atoms at rest. Vzz is the tensor's principal value of largest size. A coupling is the size of eQVzz/h, for the isotope's tabulated quadrupole moment Q (Stone, IAEA, INDC(NDS)-0833, 2021).", "The gradients are those of the magnetic state, whose order, uneven filling of the orbitals or slight distortion can give a site a gradient or an asymmetry that the structure's symmetry forbids. Where it makes a site's atoms differ, the largest is given. An NQR line leaves out the hyperfine field of that order, which would split it.", "The remaining notes are on the crystal's structure and ground state.", "r²SCAN can give a metal moments that are too large, or that the real one lacks, and can choose the wrong order."], "caution": "Some of these results are doubtful; see the notes after them.", "values": {"sites": {"Sc": {"Vzz_1e21_V_per_m2": 0.31, "asymmetry": 0.16, "isotope": "45Sc", "quadrupole_coupling_size_MHz": 1.64, "highest_NQR_line_MHz": 0.35}, "Mn": {"Vzz_1e21_V_per_m2": -2.24, "asymmetry": 0.91, "isotope": "55Mn", "quadrupole_coupling_size_MHz": 17.8, "highest_NQR_line_MHz": 4.79}, "Ga": {"Vzz_1e21_V_per_m2": 5.31, "asymmetry": 0.27, "Vzz_axis": "along b", "isotope": "69Ga", "quadrupole_coupling_size_MHz": 21.9, "highest_NQR_line_MHz": 11.1}}}, "structure": {"cell": {"a": 4.193, "b": 10.255, "c": 6.29}, "sites": [["Sc", "4c", 0, 0.0748, 0.25], ["Mn", "4c", 0, 0.7919, 0.25], ["Ga", "8f", 0, 0.3759, 0.0507]], "relaxed_in": "r²SCAN", "starting_structure": "a guess, made by putting other elements into another crystal's structure, and relaxing or resizing it with learned potentials"}, "ground_state": {"method": "r²SCAN", "program": "dft", "energy_above_hull_meV_per_atom": 3, "magnetic_order": "ferromagnetic"}, "notes_on_the_results": {"notes": ["By Löwdin's projections, Ga's p orbital along the axis of Vzz holds 0.80 electrons, and the two across it 0.92 each on average. These counts move charge from anions to cations, so they compare only between sites with like neighbours, and to about 0.03 electron. In our tests an imbalance of under 0.2 electron followed the gradient poorly.", "At Sc and Mn, a coarser mesh of k-points may change the gradient by up to a quarter, or by 0.04 × 10²¹ V/m² where it is small.", "Where the asymmetry is near 1, Vzz's sign and axis say little."]}, "run_times": {"this_property": ["r²SCAN single point with electric field gradients, 2 runs (8 atoms, spin-polarised): 51 s (1,350 k-points) and 98 s (3,000 k-points) on 16 vCPUs (AMD EPYC).", "r²SCAN single point (8 atoms, 672 k-points, spin-polarised): 30 s on 16 vCPUs (AMD EPYC).", "Together these used 48 vCPU-minutes."]}}